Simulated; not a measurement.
{"subject": "Segregation of Si in place of Ti to the (101) twin boundary of TiSi2 (C54)", "series": ["Guests in place of Ti at the (101) twin boundary of TiSi2 (C54), in which the guest changes", "Si in place of Ti at the grain boundaries of TiSi2 (C54), in which the boundary changes"], "method": "Plane-wave PAW r²SCAN, at a cutoff of 360 eV, with no spin–orbit coupling, zero-point energy or entropy. The periodic cell has 168 sites and one guest for every 0.80 nm² of the boundary, 9.6 Å from its images. Its size is fixed, and its second boundary, whose atoms are held, is 14.5 Å away. The learned potential PET-MAD proposed forms at the boundary from 24 starts. r²SCAN relaxed 5 of those forms, mostly the likeliest to be lowest. The perfect crystal, in a cell of 96 sites, was searched likewise. A guest beside a vacancy wasn't tried, and a large one may lie lower there. Relaxations ran to 0.015 eV/Å, looser than the program's default, on 6 k-points with a Gaussian smearing of 0.25 eV. Each energy is a single point on 24 k-points, at a smearing of 0.15 eV, with a search for lower electronic states, extrapolated to no smearing. In those the program solves a few k-points and interpolates to the rest, which isn't its default, and the search's trials take a coarser mesh. The other cells' meshes are about as dense. The other methods are such single points on r²SCAN's lowest structures, scaled to their own volume of TiSi2: PBEsol (330 eV, lengths × 0.996) and RPBE (330 eV, lengths × 1.0114). Neighbours are an element's atoms up to 1.25 times as far as its nearest. A segregation energy is a form's energy less that of the guest's lowest form in the perfect crystal, so a negative one means that the boundary binds it. Whether the guest would dissolve or precipitate isn't tested.", "known_errors": "In our tests on 6 cases in conducting compounds, twice the area moved the lowest segregation energy by 0.03 eV on average (3% of the mean size, and at most 0.05 eV), and the change in the work of separation by 0.02 eV on average (2% of the mean size, and at most 0.03 eV). Harder searches on other potentials found a form over 0.05 eV lower, in the bulk or at the boundary, in 1 of 20 random cases, and on the faces in 1 of 20. The wider cells were of NiAl, RuAl and TiN, the searches were in those, ZrN and TaN, and neither had a silicide or an antisite.", "lab_check": "Too few measurements could be compared to pass or fail our segregation energies in conducting compounds. Against the only one, a loosely measured free energy in NiAl, r²SCAN bound the guest too strongly, by 438% of the measured size.", "clean_boundary": {"method": "r²SCAN", "crystal": "C54", "disorientation_deg": 58.59, "energy_J_m2": 0.306, "excess_volume_A": -0.12, "work_of_separation_J_m2": 3.55, "roomiest_hole_radius_A": 1.76, "roomiest_hole_radius_in_the_bulk_A": 1.74, "repeat_in_coincidence_cells": 1, "found_by": "A search of 928 trials on interatomic potentials, ranked by the learned PET-MAD, varied the grains' slide, the boundary's number of atoms and its repeat, at the crystal's composition. r²SCAN relaxed the lowest candidates, and this is the lowest of those that ended soundly, or the simplest that ties with it."}, "in_the_perfect_crystal": [{"form": "in place of Ti", "r²SCAN": {"site_without_the_guest": {"neighbours": "10 Si at a mean 2.67 Å and 4 Ti at a mean 3.19 Å", "Voronoi_volume_A3": 14.0}, "guest_off_that_site_A": 0.53, "guest_to_neighbours_A": {"Si": [2.45, 2.5, 2.5, 2.65, 2.67, 2.7, 2.75], "Ti": [2.82, 2.86]}, "guest_Voronoi_volume_A3": 14.7, "largest_move_of_the_host_A": 0.26, "guest_Bader_charge_e": -0.05}}], "at_the_boundary": [{"form": "in place of Ti, 2.0 Å from the plane (the roomiest site)", "such_places_per_nm2": 9.95, "r²SCAN": {"site_without_the_guest": {"neighbours": "10 Si at a mean 2.67 Å and 4 Ti at a mean 3.19 Å", "Voronoi_volume_A3": 14.1}, "guest_off_that_site_A": 0.59, "guest_to_neighbours_A": {"Si": [2.43, 2.49, 2.53, 2.54, 2.54, 2.77, 2.89, 2.9], "Ti": [2.69, 3.07]}, "guest_Voronoi_volume_A3": 14.3, "largest_move_of_the_host_A": 0.21, "guest_Bader_charge_e": -0.12, "segregation_energy_eV": -0.54}}, {"form": "in place of Ti, on the plane (the tightest site)", "such_places_per_nm2": 4.98, "r²SCAN": {"site_without_the_guest": {"neighbours": "10 Si at a mean 2.63 Å and 4 Ti at a mean 3.15 Å", "Voronoi_volume_A3": 13.5}, "guest_off_that_site_A": 0.61, "guest_to_neighbours_A": {"Si": [2.41, 2.48, 2.53, 2.53, 2.53, 2.53, 2.91, 2.91, 2.94], "Ti": [2.6, 3.16]}, "guest_Voronoi_volume_A3": 13.8, "largest_move_of_the_host_A": 0.29, "guest_Bader_charge_e": -0.11, "segregation_energy_eV": -0.04}}], "lowest_form": {"segregation_energy_eV": {"r²SCAN": -0.54, "PBEsol": -0.48, "RPBE": -0.52}, "agreement": "The methods agree on the sign. In r²SCAN, PBEsol and RPBE the boundary binds the guest. They span 0.06 eV, or 11% of the largest."}, "cohesion": {"method": "The cell is parted at the weakest cut that was found for the clean boundary (others may be as weak) by 13 Å of vacuum, with a dipole correction, and relaxed. The change in the work of separation is the guest's energy on the faces less that in its lowest form at the boundary (Rice and Wang's measure), so a positive one strengthens it and a negative one embrittles it. This is ideal brittle parting, with no plasticity, and it matters only as far as the guest gathers there. r²SCAN relaxed 4 of the potential's forms on the faces.", "lab_check": "Too few measurements could be compared to pass or fail our changes to cohesion in conducting compounds. r²SCAN had the right sign for 0 of 2 guests that mechanical tests find to strengthen NiAl's boundaries, or for 2 of 2 with the guest left where the cut finds it. No other compound was checked.", "doubts": ["Some of these results are doubtful; see the notes after them."], "with_the_guest_in_its_lowest_form_on_or_just_under_either_face": {"form": "1.2 Å beyond the outermost plane of a face that ends in Si and Ti, with one Ti site left empty on the other face", "r²SCAN": {"site_without_the_guest": {"neighbours": "7 Si at a mean 2.59 Å and 3 Ti at a mean 3.14 Å"}, "guest_to_neighbours_A": {"Si": [2.31, 2.33, 2.37], "Ti": [2.75, 3.05]}, "largest_move_of_the_host_A": 0.71, "guest_Bader_charge_e": -0.23, "change_in_work_function_eV": 0.06, "segregation_energy_eV": -3.29}, "change_in_work_of_separation_eV_per_guest": {"r²SCAN": -2.75, "PBEsol": -2.37, "RPBE": -2.49}, "at_this_coverage": {"r²SCAN": {"J_m2": -0.55, "percent_of_the_clean_work": -15.4}}, "agreement": "The methods agree on the sign. In r²SCAN, PBEsol and RPBE it lowers the work of separation of the boundary. They span 0.38 eV, or 14% of the largest."}, "with_the_guest_left_where_that_cut_finds_it": "the same form", "notes_on_the_results": {"doubts": ["The host's moves on the faces count from a stored cell, which moves by up to 0.6 Å with no guest.", "In r²SCAN, on the faces, the cell without the guest is magnetic, which may be an artefact."]}}, "structure": {"about": "The lowest form at the boundary, relaxed in r²SCAN, in Å, from the guest outwards. The boundary is normal to z.", "cell": [[8.228, 4.885, 0.0], [-8.228, 4.885, 0.0], [0.0, 0.0, 28.94]], "atoms": "Si 0.00 0.00 0.00; Si 0.28 -2.40 0.27; Si -1.26 -1.18 -1.79; Si 0.19 2.50 0.31; Si 2.53 0.08 0.23; Si 0.99 1.28 -1.96; Ti 1.60 -1.18 -1.81; Si 0.91 -1.08 2.38; Si -1.13 1.46 2.23; Si -1.85 1.32 -1.80; Ti 1.57 1.34 2.27; Si -1.89 -0.87 2.30; Si -3.32 0.11 0.32; Ti -2.53 -2.34 0.33; Ti -2.54 2.56 0.35; Si 2.91 -2.38 0.25; Si 2.88 2.53 0.24; Si 0.25 -0.03 -3.92; Si -1.12 -3.28 2.30; Si 0.86 -3.64 -1.83; Ti 3.68 1.26 -1.82; Si -1.19 3.73 -1.78; Ti -0.52 0.10 4.28; Si -1.78 -3.62 -1.79; Si -3.85 -1.18 -1.80; Ti 3.60 -1.07 2.30; Ti 1.58 3.70 -1.82; Ti 1.57 -3.50 2.31; Si 0.96 3.81 2.30; Ti -0.46 2.42 -3.85; Ti -2.51 -0.01 -3.84; Ti -0.46 -2.46 -3.86; Si -3.99 1.37 2.34; Si 2.93 -0.02 -3.90; Si 4.38 -1.20 -1.81; Si 2.30 0.11 4.38; Si 0.23 -2.34 4.40; Si 0.23 2.53 4.32; Si 5.01 0.11 0.29; Si 4.26 1.37 2.32; Ti -4.59 1.25 -1.81; Si 2.32 -2.46 -3.89; Si 2.35 2.44 -3.91; Ti -4.62 -1.08 2.31; Si -3.28 0.09 4.35; Ti -2.55 -2.35 4.32; Ti -2.55 2.54 4.29; Si -3.24 2.43 -3.88; Si -3.23 -2.45 -3.88; Si 2.88 -2.34 4.38; Si 2.89 2.54 4.38; Si -5.91 0.08 0.25; Si 0.88 -1.30 -5.97; Si -1.19 1.17 -5.95; Ti 1.60 1.14 -5.98; Si -1.79 -1.28 -5.95; Si -5.30 -0.02 -3.89; Si 4.94 0.10 4.35; Si 0.84 1.25 6.44; Si -1.23 -1.16 6.42; Ti 1.57 -1.19 6.45; Si -1.82 1.28 6.41; Si 6.32 -0.87 2.33; Ti 5.70 -0.01 -3.87; Si 0.88 3.59 -5.97; Si -1.19 -3.72 -5.95; Ti 3.65 -1.30 -5.98; Si -1.80 3.60 -5.95; Si -3.85 1.14 -5.96; Ti 1.59 -3.74 -5.98; Si -5.94 0.09 4.37; Si 0.85 -3.63 6.45; Si 4.38 1.15 -5.96; Ti 3.62 1.26 6.44; Si -1.22 3.72 6.40; Si -1.82 -3.61 6.41; Ti 1.56 3.70 6.43; Si -3.88 -1.19 6.44; Ti -4.57 -1.30 -5.98; Ti 7.75 0.09 0.33; Si 4.35 -1.19 6.44; Ti -4.61 1.26 6.44; Ti -0.47 -0.12 -8.02; Si 0.26 2.32 -8.03; Si 2.32 -0.15 -8.06; Si 0.26 -2.56 -8.03; Si 0.23 -0.01 8.51; Si -3.25 -0.12 -8.03; Ti -2.52 2.32 -8.02; Ti -2.52 -2.56 -8.02; Ti 7.73 0.10 4.27; Ti -0.49 2.43 8.49; Ti -0.48 -2.45 8.49; Ti -2.54 -0.01 8.49; Si -7.97 -0.02 -3.90; Si 2.92 2.30 -8.06; Si 2.92 -2.59 -8.06; Si 2.90 -0.03 8.52; Si 2.29 2.42 8.51; Si 2.30 -2.47 8.52; Si -3.26 2.43 8.51; Si -3.26 -2.46 8.51; Si 4.98 -0.12 -8.03; Si -5.91 -0.15 -8.06; Si -5.32 -0.03 8.52; Si 0.85 1.03 -10.12; Ti 5.68 -0.01 8.49; Si -1.20 -1.39 -10.09; Si -1.79 1.05 -10.09; Ti 1.59 -1.40 -10.18; Si 0.86 -1.30 10.58; Si -1.20 1.16 10.57; Si -1.20 3.49 -10.09; Ti 1.58 1.15 10.61; Si -1.82 -1.28 10.58; Ti 3.63 1.04 -10.18; Si 0.85 -3.85 -10.12; Ti 1.59 3.48 -10.18; Si -3.84 -1.41 -10.12; Si 4.38 -1.41 -10.12; Ti 7.76 -0.12 -8.02; Si 0.86 3.59 10.58; Ti -4.59 1.04 -10.18; Si -1.21 -3.72 10.58; Ti 3.63 -1.30 10.60; Si -1.82 3.61 10.58; Si -3.88 1.15 10.58; Ti 1.58 -3.74 10.61; Si 4.35 1.15 10.58; Ti -4.60 -1.30 10.60; Si -8.00 -0.01 8.51; Si 6.43 1.05 -10.09; Si 0.15 -0.23 -12.16; Ti -0.49 2.21 -12.16; Ti -2.51 -0.23 -12.16; Ti -0.49 -2.67 -12.16; Si 2.21 2.00 -12.16; Si 3.01 -0.44 -12.16; Ti -0.48 -0.12 12.65; Si 2.21 -2.88 -12.16; Si -3.15 2.21 -12.16; Si -3.15 -2.67 -12.16; Si 0.25 2.33 12.65; Si 2.31 -0.15 12.69; Si 0.25 -2.56 12.65; Si 0.15 4.65 -12.16; Si -3.26 -0.12 12.65; Ti -2.53 2.32 12.65; Ti -2.53 -2.56 12.65; Si 2.91 2.30 12.69; Si -5.21 -0.44 -12.16; Si 2.91 -2.59 12.69; Ti 5.72 -0.23 -12.16; Si 4.97 -0.12 12.65; Si -5.92 -0.15 12.69; Si 0.85 1.04 -14.20; Ti 1.59 -1.40 -14.14; Si -1.20 -1.39 -14.23; Si -1.80 1.05 -14.23; Ti 3.63 1.04 -14.14; Ti 1.59 3.48 -14.14; Si -1.20 3.49 -14.23; Si 0.85 -3.85 -14.20; Si -3.85 -1.41 -14.20; Ti 7.75 -0.12 12.65; Ti -4.59 1.04 -14.14; Si 4.38 -1.41 -14.20; Si 6.43 1.05 -14.23"}, "run_times": ["relaxations with the learned potential PET-MAD, which propose the guest's sites, 3 runs (96 to 168 atoms): 74 to 291 s each on 16 vCPUs (AMD EPYC, Intel Xeon).", "r²SCAN relaxation, 9 runs (96 to 168 atoms): 70 to 312 s each on 8 vCPUs (AMD EPYC).", "r²SCAN single point, with a search for lower electronic states, in the DFT code, 2 runs (96 atoms): 284 to 398 s each on 8 vCPUs (AMD EPYC).", "PBEsol stresses of the perfect crystal, for its lattice, in the DFT code (6 atoms): 76 s on 16 vCPUs (AMD EPYC).", "PBEsol single point, with a search for lower electronic states, in the DFT code, 2 runs (96 atoms): 200 to 220 s each on 8 vCPUs (AMD EPYC).", "RPBE stresses of the perfect crystal, for its lattice, in the DFT code (6 atoms): 59 s on 16 vCPUs (AMD EPYC).", "RPBE single point, with a search for lower electronic states, in the DFT code, 2 runs (96 atoms): 121 to 164 s each on 8 vCPUs (AMD EPYC, Intel Xeon).", "r²SCAN single point, with a search for lower electronic states, in the DFT code, 3 runs (168 atoms): 30 to 74 s each on one H200.", "r²SCAN single point, with a search for lower electronic states, in the DFT code, 2 runs (168 atoms): 399 to 437 s each on 16 vCPUs (AMD EPYC, Intel Xeon).", "PBEsol single point, with a search for lower electronic states, in the DFT code (168 atoms): 285 s on 16 vCPUs (AMD EPYC).", "PBEsol single point, with a search for lower electronic states, in the DFT code, 3 runs (168 atoms): 18 to 33 s each on one H200.", "RPBE single point, with a search for lower electronic states, in the DFT code, 2 runs (168 atoms): 246 to 279 s each on 16 vCPUs (AMD EPYC).", "r²SCAN relaxation, in which at least one calculation stopped for want of memory, 9 runs: 290 to 804 s each on 8 vCPUs (AMD EPYC).", "r²SCAN relaxation, 5 runs (168 atoms): 719 to 1,274 s each on 16 vCPUs (AMD EPYC, Intel Xeon).", "r²SCAN relaxation, 4 runs (168 atoms): 33 to 49 s each on one H200.", "RPBE single point, with a search for lower electronic states, in the DFT code, 2 runs (168 atoms): 27 to 29 s each on one H200."]}